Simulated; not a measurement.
{"formula": "Y4Si2O7S3", "space_group": "I4_1/amd", "property": "point defect", "of": {"defect": "Mg on Y's site", "site": ["Y", "16h", 0, 0.0136, 0.3409]}, "method": {"name": "DD-RSH-CAM supercell at one k-point, with the atoms held where r²SCAN left them after a search in PBEsol, and corrected for its size", "program": "VASP 6.6.1, with our DFT code for the band gap and the permittivities, and pydefect 0.10.1 for the correction", "known_error": "Four deep acceptors' levels were 0.4 to 1.2 eV deeper than measured."}, "notes": ["Charges from +1 to −1 were calculated, in a supercell of 64 atoms whose images lie 10.7 Å apart. There, at one mean-value k-point, away from Γ, VASP relaxed twelve defect structures with PBEsol, and then, with r²SCAN, the best at each charge that the defect held. A relaxation stops, often at its first step in the second functional, once it is predicted to gain under 4 meV more in the first or 8 meV in the second, and that gain is counted. One that runs out of steps may have up to 50 meV left. The size correction (after Kumagai and Oba) uses a static permittivity of 16.4 to 19.5 by axis. Of two sites it is on the one that is lowest at a charge of −1, by 0.33 eV in PBEsol. Its other charges were started only there, and on another site its levels may differ.", "Only the nearest neighbours are listed, so longer bonds may be left out.", "In our tests on nine oxides of Zn, Cd or main-group metals, DD-RSH-CAM's gap was always wider than the measured one, by 0.7 eV on average. So this gap may be too wide, and levels may lie nearer one edge or both than is given.", "The remaining notes are on the crystal's structure and ground state.", "The gap in r²SCAN is typically 20 to 30% too narrow, by our tests."], "caution": "Some of these results are doubtful; see the notes after them.", "values": {"host_band_gap_eV": 4.2, "stable_charges": [0, -1], "further_charges_may_be_stable": true, "transition_levels": [{"charges": "0/-1", "above_valence_band_eV": 0.89, "below_conduction_band_eV": 3.31}]}, "structure": {"origin_choice": 2, "cell": {"a": 11.674, "c": 13.638}, "sites": [["Y", "16g", 0.1718, 0.4218, 0.875], ["Y", "16h", 0, 0.0136, 0.3409], ["Si", "16h", 0, 0.1249, 0.0961], ["O", "8e", 0, 0.25, 0.1482], ["O", "16h", 0, 0.0178, 0.1738], ["O", "32i", 0.1224, 0.1089, 0.0415], ["S", "4a", 0, 0.75, 0.125], ["S", "4b", 0, 0.25, 0.375], ["S", "16f", 0.3535, 0, 0]], "relaxed_in": "r²SCAN", "starting_structure": "a measured one from the Crystallography Open Database"}, "ground_state": {"method": "r²SCAN", "program": "our DFT code", "energy_above_hull_meV_per_atom": 0, "magnetic_order": "none"}, "notes_on_the_results": {"notes": ["VASP then ran DD-RSH-CAM on three of the defect's structures and on the perfect cell, with the atoms held. Those are the states that were stable in r²SCAN or might become so, and the hybrid hasn't tested any other charge. The valence-band top is the perfect cell's highest level, moved by r²SCAN's step from its k-point to the true top, and the gap of 4.2 eV is DD-RSH-CAM's by our DFT code. DD-RSH-CAM's share of exact exchange falls from 100% at short range to 21% at long range, which is the inverse of the crystal's electronic permittivity, and is half way between at 0.3 Å.", "As the Fermi level rises through the gap, the defect's charge goes from 0 to −1. (0/−1) lies 0.89 eV above the valence-band top and 3.31 eV below the conduction-band bottom. No positive state was found to be stable in the gap (but no starting structure put a second hole into the first one's distortion).", "Counting from the valence-band top, the study from r²SCAN's energies, in HSE06's gap of 3.5 eV, has (0/−1) at 0.93 eV. That puts (0/−1) 2.60 eV below HSE06's conduction-band bottom. That study's energy at a charge of 0 isn't plain r²SCAN's, whose self-interaction tends to spread a carrier. The trapped hole's energy is taken from its orbital, as calculated in the same structure without that carrier.", "At a charge of −1, it has 2 O at 2.06 to 2.22 Å and 3 S at 2.62 to 2.73 Å, where Y had 3 O at 2.28 to 2.43 Å and 3 S at 2.77 to 2.80 Å (of which 1 O is now 3.29 Å away and 1 S is now 3.23 Å away), and lies 0.6 Å off the site. At a charge of 0, with one unpaired electron and 73% of the atoms' spin on one S, it has 3 O at 2.06 to 2.20 Å and 2 S at 2.79 Å, where Y had 3 O at 2.28 to 2.43 Å and 3 S at 2.77 to 2.80 Å (of which 1 S is now 3.11 Å away), and lies 0.3 Å off the site.", "At a charge of +1, DD-RSH-CAM leaves a force of 1.3 eV/Å, net of any in the perfect cell, on an atom of a localised state that misses being stable by 0.21 eV, so that state might gain up to some tenths of an eV by relaxing. With self-interaction taken out, the study in r²SCAN traps a hole 0.93 eV from the valence-band top, at a charge of 0. Methods can differ by half an eV or more on such a carrier, even on one structure."]}, "run_times": {"this_property": ["Our DFT code, r²SCAN DFPT permittivity and Born charges with their ground state (64 atoms, 16 k-points, further k-points of its own for the field's response): 68 s on 16 vCPUs (AMD EPYC).", "Our DFT code, RPA@r²SCAN dielectric matrix at one q-point with its ground state (64 atoms, 1 k-point, 3,876 empty bands, 100 eV screening cutoff): 4.9 min on 16 vCPUs (AMD EPYC).", "Our DFT code, DD-RSH-CAM single point (64 atoms, 16 k-points): 4.4 min on 32 vCPUs (AMD EPYC).", "Our DFT code, DD-RSH-CAM's screened stand-in single point with band energies (64 atoms, 16 k-points, bands at 1 k-point): 8.8 min on 32 vCPUs (AMD EPYC).", "Our DFT code, r²SCAN single point (64 atoms, 16 k-points): 24 s on 4 vCPUs (Intel Xeon 6975P-C).", "Our DFT code, HSE06 single point with band energies (64 atoms, 16 k-points, bands at 1 k-point): 4.5 min on 32 vCPUs (AMD EPYC).", "Our DFT code, r²SCAN single point with band energies (64 atoms, 3×3×3 k-mesh, bands at 4 k-points): 14 s on 16 vCPUs (AMD EPYC).", "Our DFT code, r²SCAN DFPT Γ-point phonons, permittivity and Born charges with their ground state (64 atoms, 16 k-points, further k-points of its own for the field's response): 3.7 min on 16 vCPUs (AMD EPYC).", "pydefect, finite-size charge corrections, 26 runs: 2 to 3 s each on 4 vCPUs (AMD EPYC), summing to 58 s.", "Its runs, timed or not, include those on the perfect crystal, and the semilocal search for the defect's structures."]}}